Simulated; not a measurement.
{"subject": "Segregation of Si in place of Sc to the coincidence interface of Al3Sc(111) with Ti-terminated TiN(111)", "series": ["Guests in place of Sc at the coincidence interface of Al3Sc(111) with Ti-terminated TiN(111), in which the guest changes", "Si in place of Sc at the interfaces of Al3Sc (L12), in which the other material or the faces that meet changes"], "method": "Plane-wave PAW r²SCAN, at a cutoff of 510 eV, with no spin–orbit coupling, zero-point energy or entropy. The periodic cell has 156 sites and one guest for every 0.87 nm² of the interface, 10.0 Å from its images. Its size is fixed, and its second interface, whose atoms are held, is 14.3 Å away across the Al3Sc. The learned potential PET-MAD proposed forms at the interface from 24 starts. r²SCAN relaxed 2 of those forms, mostly the likeliest to be lowest. The perfect crystal, in a cell of 108 sites, was searched likewise. Throughout, the perfect crystal included, the guest replaces one Sc atom. It may prefer another sort of site, which isn't compared here. A guest beside a vacancy wasn't tried, and a large one may lie lower there. Nor was it tried on the sites of the TiN or inside that, where it may lie lower. Relaxations ran to 0.015 eV/Å, looser than the program's default, on 4 k-points with a Gaussian smearing of 0.25 eV. Each energy is a single point on 28 k-points, at a smearing of 0.15 eV, with a search for lower electronic states, extrapolated to no smearing. In those the program solves a few k-points and interpolates to the rest, which isn't its default, and the search's trials take a coarser mesh. The other cells' meshes are about as dense. The other methods are such single points on r²SCAN's lowest structures, scaled to their own volume of Al3Sc: PBEsol (480 eV, lengths × 0.9961) and RPBE (480 eV, lengths × 1.0128). Neighbours are an element's atoms up to 1.25 times as far as its nearest. A segregation energy is a form's energy less that of the guest's lowest form in the perfect crystal, so a negative one means that the interface binds it. Whether the guest would dissolve or precipitate isn't tested.", "known_errors": "In our tests on 6 cases at interfaces, twice the area moved the lowest segregation energy by 0.04 eV on average (8% of the mean size, and at most 0.11 eV), and the change in the work of separation by 0.07 eV on average (8% of the mean size, and at most 0.18 eV). Harder searches on other potentials found a form over 0.05 eV lower, in the bulk or at the interface, in none of 20 random cases, and on the faces in 4 of 20. None of those tests had a compound wire or SiO2. ", "lab_check": "Too few measurements could be compared to pass or fail our segregation energies at interfaces. Against the only one, a loosely measured enthalpy at Al's interface with Al₂O₃, r²SCAN bound the guest too weakly, by 57% of the measured size.", "clean_interface": {"method": "r²SCAN", "surface_cells_of_wire_and_partner": [1, 4], "angle_between_their_shortest_lattice_vectors_deg": 0.0, "wire_strain_percent": 0, "partner_principal_strains_percent": [-3.4, -3.4], "wire_thickness_A": 14.3, "partner_thickness_A": 9.7, "wire_atoms_in_a_full_layer": 12, "wire_atoms_added_at_the_interface": 0, "wires_outer_layers": [{"atoms": 12, "spacing_from_the_partners_first_layer_A": 2.33}], "pairs_across_the_interface": {"Al-N": {"shortest_A": 3.82}, "Al-Ti": {"shortest_A": 2.82, "within_3.37_A": {"pairs_per_nm2": 31.1, "mean_A": 2.82}}, "Sc-N": {"shortest_A": 4.02}, "Sc-Ti": {"shortest_A": 3.0, "within_3.96_A": {"pairs_per_nm2": 10.4, "mean_A": 3.0}}}, "work_of_separation_J_m2": 3.97, "work_of_parting_one_layer_within_the_wire_J_m2": 2.72, "found_by": "learned potentials' searches over translations and the number of the wire's formula units, with the lowest forms relaxed in r²SCAN. The orientation and termination were chosen, and the interface was kept sharp."}, "in_the_perfect_crystal": [{"form": "in place of Sc", "r²SCAN": {"site_without_the_guest": {"neighbours": "12 Al at a mean 2.89 Å", "Voronoi_volume_A3": 17.1}, "guest_to_neighbours_A": {"Al": [2.81, 2.81, 2.82, 2.82, 2.82, 2.82, 2.82, 2.83, 2.83, 2.83, 2.83, 2.83]}, "guest_Voronoi_volume_A3": 15.9, "largest_move_of_the_host_A": 0.07, "guest_Bader_charge_e": -1.07}}], "at_the_interface": [{"form": "in place of Sc, 1.3 Å from the plane", "such_places_per_nm2": 3.46, "r²SCAN": {"site_without_the_guest": {"neighbours": "9 Al at a mean 2.88 Å and 3 Ti at a mean 3.00 Å", "Voronoi_volume_A3": 17.4}, "guest_off_that_site_A": 0.41, "guest_to_neighbours_A": {"Ti": [2.64, 2.64, 2.64], "Al": [2.85, 2.85, 2.86, 2.86, 2.86, 2.86, 2.98, 2.99, 2.99]}, "guest_Voronoi_volume_A3": 16.0, "largest_move_of_the_host_A": 0.19, "guest_Bader_charge_e": -1.51, "segregation_energy_eV": -1.9}}, {"form": "in place of Sc, 3.6 Å from the plane", "such_places_per_nm2": 3.46, "r²SCAN": {"site_without_the_guest": {"neighbours": "12 Al at a mean 2.92 Å", "Voronoi_volume_A3": 17.6}, "guest_off_that_site_A": 0.48, "guest_to_neighbours_A": {"Al": [2.66, 2.67, 2.67, 2.85, 2.85, 2.86, 2.86, 2.87, 2.87, 3.24, 3.25, 3.25]}, "guest_Voronoi_volume_A3": 16.9, "largest_move_of_the_host_A": 0.08, "guest_Bader_charge_e": -1.45, "segregation_energy_eV": -0.08}}], "lowest_form": {"segregation_energy_eV": {"r²SCAN": -1.9, "PBEsol": -1.79, "RPBE": -1.62}, "agreement": "The methods agree on the sign. In r²SCAN, PBEsol and RPBE the interface binds the guest. They span 0.28 eV, or 15% of the largest."}, "cohesion": {"method": "The cell is parted between its two materials by 13 Å of vacuum, with a dipole correction, and relaxed. The change in the work of separation is the guest's energy on the faces less that in its lowest form at the interface (Rice and Wang's measure), so a positive one strengthens it and a negative one embrittles it. This is ideal brittle parting, with no plasticity, and it matters only as far as the guest gathers there. r²SCAN relaxed 5 of the potential's forms on the faces. The two materials stay joined at the cell's second interface.", "lab_check": "This sort missed its lab check, of the sign of a guest's effect on adhesion. With the guest in the lowest form that counted on either face, r²SCAN (in some cases r²SCAN+rVV10) had the right sign in 12 of 13 cases where it lowers a measured adhesion, and in 6 of 11 where it raises one (3 of 11 before we found values on oxides' faces unsound, and stopped counting them). With the guest kept on the wire's face those were 9 of 13 and 9 of 11. Most of the measurements are loose, and a bare face can be far more reactive than a real one.", "doubts": ["Some of these results are doubtful; see the notes after them."], "with_the_guest_on_the_face_of_the_wire": {"form": "in place of Sc, in the outermost plane of the face of Al3Sc", "r²SCAN": {"site_without_the_guest": {"neighbours": "9 Al at a mean 2.88 Å"}, "guest_off_that_site_A": 0.63, "guest_to_neighbours_A": {"Al": [2.53, 2.54, 2.7, 2.71, 2.88, 2.91]}, "largest_move_of_the_host_A": 0.2, "guest_Bader_charge_e": -1.79, "change_in_work_function_eV": -0.08}}, "with_the_guest_on_the_face_of_the_other_material": {"form": "1.9 Å beyond the outermost plane of the face of TiN, with one Sc site left empty on the other face", "r²SCAN": {"site_without_the_guest": {"neighbours": "9 Al at a mean 2.88 Å"}, "guest_to_neighbours_A": {"Ti": [2.52, 2.52, 2.52]}, "largest_move_of_the_host_A": 0.14, "guest_Bader_charge_e": -1.15, "change_in_work_function_eV": 0.14, "segregation_energy_eV": -1.23}, "change_in_work_of_separation_eV_per_guest": {"r²SCAN": 0.67, "PBEsol": 0.85, "RPBE": 0.68}}, "notes_on_the_results": {"doubts": ["In r²SCAN, PBEsol and RPBE, on the faces, the cell without the guest is magnetic, and the guest can change its moments.", "The clean Al3Sc parts more easily within itself, so this isn't where the joint would break, and its own atoms may also gain by staying on the other face."]}}, "structure": {"about": "The lowest form at the interface, relaxed in r²SCAN, in Å, from the guest outwards. The interface is normal to z.", "cell": [[8.669, 5.005, 0.0], [-8.669, 5.005, 0.0], [0.0, 0.0, 23.978]], "atoms": "Si 0.00 0.00 0.00; Ti 1.43 -0.83 2.06; Ti 0.00 1.65 2.06; Ti -1.44 -0.83 2.06; Al 2.84 -0.01 -0.22; Al 1.43 -2.46 -0.22; Al 1.41 2.48 -0.22; Al -1.45 -2.46 -0.22; Al -1.42 2.48 -0.22; Al -2.85 -0.01 -0.22; Al 1.39 -0.80 -2.51; Al -0.01 1.61 -2.51; Al -1.40 -0.80 -2.51; N 1.45 0.84 3.24; N 0.00 -1.68 3.24; N -1.46 0.84 3.24; Ti 2.90 1.68 2.02; Ti 0.00 -3.36 2.02; Ti -2.91 1.68 2.02; Sc -0.01 -3.38 -2.67; Sc 2.92 1.69 -2.67; Sc -2.94 1.69 -2.67; Ti 0.00 0.00 4.47; N 2.88 -1.67 3.24; N 0.00 3.33 3.24; N -2.89 -1.67 3.24; Ti 4.31 -0.83 2.06; Ti 2.87 -3.32 2.06; Ti 1.43 4.15 2.06; Ti -1.44 4.15 2.06; Ti -2.88 -3.32 2.06; Ti -4.31 -0.83 2.06; Al 4.25 -2.46 -0.22; Al -0.01 4.92 -0.22; Al -4.26 -2.46 -0.22; Al 2.86 -3.30 -2.67; Al 4.29 -0.83 -2.67; Al 1.42 4.14 -2.67; Al -2.88 -3.30 -2.67; Al -1.43 4.14 -2.67; Al -4.30 -0.83 -2.67; Al 1.44 0.83 -5.01; Al -0.01 -1.67 -5.01; Al -1.45 0.83 -5.01; Ti 2.88 0.00 4.47; Ti 1.44 2.50 4.47; Ti 1.44 -2.50 4.47; Ti -1.45 2.50 4.47; Ti -2.89 0.00 4.47; Ti -1.45 -2.50 4.47; N 4.33 0.84 3.23; N 2.89 3.33 3.23; N 1.44 -4.17 3.23; N -4.34 0.84 3.23; Sc 5.77 0.00 -0.41; Sc -5.78 0.00 -0.41; N 1.44 -0.83 5.74; N 0.00 1.67 5.74; N -1.45 -0.83 5.74; Sc 2.88 -1.67 -5.03; Sc -0.01 3.34 -5.03; Sc -2.90 -1.67 -5.03; N 2.89 1.67 5.74; N 0.00 -3.34 5.74; N -2.90 1.67 5.74; Al 4.32 0.84 -5.05; Al 2.88 3.33 -5.05; Al 1.43 -4.16 -5.05; Al -1.44 -4.16 -5.05; Al -2.89 3.33 -5.05; Al -4.33 0.84 -5.05; Ti 4.33 -2.50 4.47; Ti 4.33 2.50 4.47; N 5.77 -1.67 3.23; Ti 1.44 0.83 7.02; Ti -1.45 0.83 7.02; Ti 0.00 -1.67 7.02; N 4.33 -0.83 5.74; N 2.88 -3.34 5.74; N 1.44 4.17 5.74; N -4.34 -0.83 5.74; Ti 5.78 0.00 4.46; Ti -5.78 0.00 4.46; Sc -0.01 0.00 -7.40; Ti 2.88 -1.67 7.03; Ti 0.00 3.34 7.03; Ti -2.89 -1.67 7.03; Al 1.43 -2.51 -7.40; Al 1.45 2.50 -7.40; Al 2.88 0.01 -7.41; Al -1.45 2.50 -7.41; Al -1.44 -2.51 -7.41; Al -2.89 0.01 -7.41; N 7.22 0.83 3.23; N 0.00 0.00 8.25; Ti 4.33 0.83 7.02; Ti -4.34 0.83 7.02; N 5.78 1.67 5.74; N 2.89 0.01 8.26; N 1.45 2.50 8.26; N 1.43 -2.51 8.26; N -1.46 2.50 8.26; N -1.44 -2.51 8.26; N -2.89 0.01 8.26; Al 4.33 2.50 -7.41; Al -0.01 -5.00 -7.41; Al -4.34 2.50 -7.42; Ti 5.77 -1.67 7.02; Ti -5.78 -1.67 7.02; N 7.22 -0.84 5.74; Sc 5.77 0.00 -7.43; Sc -5.78 0.00 -7.43; Ti 1.43 -0.83 9.42; Ti 0.00 1.66 9.42; Ti -1.44 -0.83 9.42; N 4.32 2.50 8.26; N 0.00 -5.00 8.26; N -4.33 2.50 8.26; Ti 8.67 0.00 4.47; Al 1.42 -0.82 -9.78; Al -1.43 -0.82 -9.78; Al 0.00 1.64 -9.78; Ti 2.89 1.67 9.48; Ti 0.00 -3.34 9.48; Ti -2.89 1.67 9.48; N 5.77 0.00 8.25; N -5.78 0.00 8.25; Ti 7.22 0.83 7.02; Ti -7.23 0.83 7.02; Sc 2.89 1.67 -9.80; Sc -2.89 1.67 -9.80; Sc 0.00 -3.34 -9.80; Ti 4.34 -0.83 9.42; Ti -4.34 -0.83 9.42; Al 4.35 -0.82 -9.79; Al -4.35 -0.83 -9.79; Ti 5.77 1.66 9.42; Ti -5.78 1.66 9.42; Al 5.78 1.65 -9.79; Al -5.78 1.64 -9.79; Al 1.39 0.81 11.72; Al 0.00 -1.62 11.72; Al -1.40 0.81 11.72; Ti 7.21 -0.83 9.42; Ti -7.22 -0.83 9.42; Al 7.20 -0.83 -9.79; Al -7.21 -0.83 -9.79; Sc 2.89 -1.67 11.91; Sc 0.00 3.34 11.91; Sc -2.89 -1.67 11.91; Al 4.38 0.81 11.72; Al -4.38 0.81 11.72; Al 5.77 -1.62 11.72; Al -5.78 -1.62 11.72; Al 7.17 0.81 11.72; Al -7.18 0.81 11.72"}, "run_times": ["relaxations with the learned potential PET-MAD, which propose the guest's sites, 3 runs (108 to 156 atoms): 98 to 209 s each on 16 vCPUs (AMD EPYC, Intel Xeon).", "r²SCAN relaxation, 6 runs (108 to 156 atoms): 79 to 339 s each on 8 vCPUs (AMD EPYC, Intel Xeon).", "r²SCAN single point, with a search for lower electronic states, in the DFT code, 2 runs (108 atoms): 355 to 423 s each on 8 vCPUs (AMD EPYC, Intel Xeon).", "PBEsol stresses of the perfect crystal, for its lattice, in the DFT code (4 atoms): 5 s on 16 vCPUs (AMD EPYC).", "PBEsol single point, with a search for lower electronic states, in the DFT code, 2 runs (108 atoms): 137 to 353 s each on 8 vCPUs (AMD EPYC, Intel Xeon).", "RPBE stresses of the perfect crystal, for its lattice, in the DFT code (4 atoms): 5 s on 16 vCPUs (AMD EPYC).", "RPBE single point, with a search for lower electronic states, in the DFT code, 2 runs (108 atoms): 110 to 166 s each on 8 vCPUs (AMD EPYC).", "r²SCAN single point, with a search for lower electronic states, in the DFT code, 2 runs (156 atoms): 36 to 145 s each on one H200.", "r²SCAN single point, with a search for lower electronic states, in the DFT code, 2 runs (156 atoms): 526 to 1,765 s each on 16 vCPUs (AMD EPYC, Intel Xeon).", "PBEsol single point, with a search for lower electronic states, in the DFT code, 3 runs (156 atoms): 20 to 60 s each on one H100.", "PBEsol single point, with a search for lower electronic states, in the DFT code, 2 runs (156 atoms): 19 to 53 s each on one H200.", "RPBE single point, with a search for lower electronic states, in the DFT code, 3 runs (156 atoms): 21 to 71 s each on one H100.", "RPBE single point, with a search for lower electronic states, in the DFT code, 2 runs (156 atoms): 28 to 59 s each on one H200.", "r²SCAN relaxation (156 atoms): 30 s on one H200.", "r²SCAN relaxation, 6 runs (156 atoms): 21 to 31 s each on one H100.", "r²SCAN single point, with a search for lower electronic states, in the DFT code, 2 runs (156 atoms): 123 to 131 s each on one H100."]}